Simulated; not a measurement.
{"formula": "FeAl2O4", "space_group": "Fd-3m", "property": "the elastic constants, and the bulk, shear and Young's moduli", "method": {"name": "small strains, starting from the crystal as relaxed in rev-vdW-DF2", "program": "VASP 6.6.1", "run_in": "rev-vdW-DF2", "as_run": ["VASP strained the relaxed crystal, in rev-vdW-DF2."], "in_general": "The cell is strained slightly along each independent direction, its atoms are relaxed, and the elastic constants are read from the stresses, in the ground state's own method and magnetic order. The moduli are Hill's means for a dense polycrystal at 0 K. They say how a perfect crystal gives at first, and nothing of when it yields or breaks. Our DFT code, VASP or ABINIT gives the forces and stresses, and our own scripts fit the constants to them. Outside our DFT code they also relax the atoms, and they correct VASP's stress for its cutoff.", "caveats": ["The ground state's runs didn't search the filling of the open d or f shell, so a state of lower energy, perhaps with a gap, may have been missed."]}, "notes": ["VASP strained the relaxed crystal, in rev-vdW-DF2."], "values": {"bulk_modulus_in_GPa": 192, "shear_modulus_in_GPa": 71, "Young's_modulus_in_GPa": 190}, "structure": {"origin_choice": 2, "cell": {"a": 8.171}, "sites": [["Fe", "8a", 0.125, 0.125, 0.125], ["Al", "16d", 0.5, 0.5, 0.5], ["O", "32e", 0.2649, 0.2649, 0.2649]], "relaxed_in": "rev-vdW-DF2", "starting_structure": "a calculated one from the Materials Project"}, "notes_on_the_results": {"notes": ["Elastic constants in GPa (atoms relaxed under strains of about 2%): C₁₁ = 244, C₁₂ = 166, C₄₄ = 106.", "A polycrystal, by Hill's mean: bulk modulus 192 GPa, shear modulus 71.2 GPa, Young's modulus 190 GPa, Poisson's ratio 0.34."]}, "run_times": {"this_calculation": ["The learned potential PET-OMat, finite-difference Hessian to precondition DFT's relaxation, 3 runs (14 atoms): 11 s each on 4 vCPUs (Intel Xeon), summing to 33 s.", "VASP, rev-vdW-DF2 relaxation in a fixed cell for the elastic constants, 3 runs (14 atoms, 10×10×10 k-mesh, spin-polarised): from 5.0 min (2 steps) to 42 min (4 steps) on 16 vCPUs (AMD EPYC), summing to 79 min.", "Together these used 21 vCPU-hours."]}}